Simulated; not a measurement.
{"formula": "BaRhIrB2", "space_group": "I-4m2", "property": "Bader charges", "method": {"name": "r²SCAN, with Bader's analysis of the density", "program": "our DFT code", "known_error": "In our tests on over 100 crystals, our DFT code's and VASP's mean charges of an element differed by 0.01 e in the median, and by about 0.3 e at most, in perchlorates, where our DFT code's match a calculation with all the electrons."}, "notes": ["A Bader charge is not an oxidation state: in a salt it's usually smaller, and in an alloy it also counts how the atoms share the space.", "Our own script averages the atoms' charges, and gives any maximum of the density on a bond between two like atoms of a non-metal or metalloid to those atoms.", "Electrons between the atoms, as in an electride, count as an atom's unless the density has a maximum there.", "The values leave out spin–orbit coupling."], "values": {"mean_charges_e": {"Ba": 1.3, "Rh": -0.34, "Ir": -0.69, "B": -0.13}, "mean_basin_volumes_Å3": {"Ba": 26.4, "Rh": 17.4, "Ir": 20.2, "B": 12.1}}, "structure": {"cell": {"a": 3.925, "c": 11.448}, "sites": [["Ba", "2a", 0, 0, 0], ["Rh", "2c", 0, 0.5, 0.25], ["Ir", "2d", 0, 0.5, 0.75], ["B", "4e", 0, 0, 0.3169]], "relaxed_in": "r²SCAN", "starting_structure": "a calculated one from the Alexandria database"}, "ground_state": {"method": "r²SCAN", "program": "our DFT code", "energy_above_hull_meV_per_atom": 0, "magnetic_order": "none"}, "run_times": {"this_property": ["Our DFT code, r²SCAN single point with Bader charges (5 atoms, 972 k-points): 17 s on 4 vCPUs (AMD EPYC)."]}}